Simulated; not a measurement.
{"material": "amorphous Si₁O₁.₂₂N₀.₅₂ on Ga₂AsSb", "family": "amorphous insulators on silicon, germanium and other cubic channels", "design": {"channel": "Ga2AsSb", "host": "Si", "guest": null, "share": 0.3, "nitrogen": 0.3}, "what": "one periodic stack of amorphous Si₁O₁.₂₂N₀.₅₂ and Ga₂AsSb(001), with two interfaces", "formula": "Ga48As20N36O82Sb20Si62", "method": "A stack is periodic, with two abrupt interfaces on Ga₂AsSb(001), and has no native oxide, interlayer, hydrogen or fixed charge. Both of the channel's faces end in Ga. The insulator has just enough extra anions to take the electrons of the faces' cut bonds. The channel is an unstrained, ordered cell of eight atoms, and not a random alloy. The insulator was melted and quenched between the faces by the learned potential PET-MAD, with every mass set to 25 u, under restraints that keep the channel whole, its back bonds free of anions, the anions apart and the film unpolarised. Then r²SCAN relaxed it for up to about eight steps at one k-point, with the channel's inner planes held, and lined up the two sides by the potentials at their atoms. The insulator's edges are medians over 6 cells of the glass alone, which PET-MAD quenched and r²SCAN relaxed. They are from PBE0 with 1/ε∞ of exact exchange, in one snapshot of PET-MAD's zero-point and 300 K vibrations. The channel's edges are HSE06's at r²SCAN's lattice, with the valence edge raised as spin–orbit coupling raises r²SCAN's. The code is our DFT code, but for the channel's lattice and spin–orbit shift and the glass's ε∞, which are VASP's.", "check_against_measurements": {"summary": "This method failed its check, against internal photoemission from one group on 12 channels and photoemission from seven groups on silicon. Between channels, a change in the insulator's conduction edge over the channel's valence edge was 0.68 eV off (root mean square), where 0.5 was allowed and predicting no change gives 0.70. A change of insulator was 0.69 eV off for electrons, against 0.64, and 0.87 for holes, against 0.92. Without silica, both were about twice as far off as predicting no change. Against internal photoemission, the conduction edges of insulators other than silica lay 0.5 eV too low on silicon, on average, and 0.5 eV too high on germanium. Barriers for holes were 0.7 eV too high on average, and Al₂O₃'s and HfO₂'s on silicon 0.9 to 2.3 eV too high. Nine of the alloy channels weren't compared, SiGe among them. The channel's gap, which the barrier for electrons subtracts, is unchecked, as are the density, the permittivity and the bonds.", "properties": {}}, "caveats": ["The potential feels no long-range field, and it sets where the ions near the interface end up, and so the interface's dipole. Melting eight pairs again in r²SCAN moved their mean barriers by up to 0.7 eV, and the standard errors leave that out.", "A stack has a gap if r²SCAN gives it over 0.3 eV at its one k-point. The others are averaged in, and the mean is unsound if they are the majority.", "By our own rule, a cell is partly crystallised if its cations' strongest Bragg peak is over half a perfect crystal's. Glassy ones have 0.15 to 0.4 of it, and some lie between.", "The hybrid's gaps of these glasses can miss those of real films by about 2 eV either way. Silica's is 9.9 eV against a measured 8.9 (Afanas'ev and Stesmans, 2000)."], "this_stack": {"electron_barrier_ev": 3.578, "hole_barrier_ev": 2.593, "r2scan_gap_at_one_k_point_ev": 1.113}, "mean_of_all_stacks": {"electron_barrier_ev": 3.509, "hole_barrier_ev": 2.662, "percent_with_a_gap": 60.0}, "partly_crystallised": false, "strongest_bragg_peak_of_the_cations": 0.174, "mean_atom_of_the_channel_faces": {"bonds_to_insulator_anions": 1.812, "bonds_to_insulator_cations": 0.25, "bonds_along_the_face": 0.0, "share_with_under_four_bonds": 0.312}, "largest_force_left_ev_angstrom": 0.103, "quench_ps": 13.8, "structure_from_learned_potential": {"lattice_angstrom": [[11.814, 0.0, 0.0], [0.0, 11.814, 0.0], [0.0, 0.0, 33.936]], "sites_fractional": [["Ga", 0.0015, 0.981, 0.4235], ["Ga", 0.321, 0.2419, 0.4769], ["Ga", 0.0664, 0.5168, 0.4253], ["Ga", 0.3102, 0.8211, 0.4392], ["Ga", 0.5018, 0.0063, 0.4159], ["Ga", 0.7062, 0.2005, 0.4178], ["Ga", 0.5151, 0.4765, 0.4404], ["Ga", 0.6465, 0.7512, 0.4457], ["As", 0.1574, 0.3628, 0.392], ["Sb", 0.3534, 0.1553, 0.3974], ["As", 0.1521, 0.8819, 0.3909], ["Sb", 0.3851, 0.6305, 0.3994], ["As", 0.6243, 0.3717, 0.3899], ["Sb", 0.8893, 0.1319, 0.3852], ["As", 0.6153, 0.8578, 0.384], ["Sb", 0.8841, 0.6277, 0.3996], ["Ga", 0.0257, 0.2675, 0.3467], ["Ga", 0.2492, 0.0157, 0.3478], ["Ga", 0.0186, 0.755, 0.3499], ["Ga", 0.246, 0.507, 0.3499], ["Ga", 0.5018, 0.248, 0.3485], ["Ga", 0.7426, 0.9984, 0.3475], ["Ga", 0.4994, 0.7353, 0.3453], ["Ga", 0.7509, 0.5051, 0.3504], ["As", 0.125, 0.125, 0.3046], ["Sb", 0.375, 0.375, 0.3046], ["As", 0.125, 0.625, 0.3046], ["Sb", 0.375, 0.875, 0.3046], ["As", 0.625, 0.125, 0.3046], ["Sb", 0.875, 0.375, 0.3046], ["As", 0.625, 0.625, 0.3046], ["Sb", 0.875, 0.875, 0.3046], ["Ga", 0.0087, 0.0, 0.2611], ["Ga", 0.2413, 0.25, 0.2611], ["Ga", 0.0087, 0.5, 0.2611], ["Ga", 0.2413, 0.75, 0.2611], ["Ga", 0.5087, 0.0, 0.2611], ["Ga", 0.7413, 0.25, 0.2611], ["Ga", 0.5087, 0.5, 0.2611], ["Ga", 0.7413, 0.75, 0.2611], ["As", 0.125, 0.375, 0.2176], ["Sb", 0.375, 0.125, 0.2176], ["As", 0.125, 0.875, 0.2176], ["Sb", 0.375, 0.625, 0.2176], ["As", 0.625, 0.375, 0.2176], ["Sb", 0.875, 0.125, 0.2176], ["As", 0.625, 0.875, 0.2176], ["Sb", 0.875, 0.625, 0.2176], ["Ga", 0.0087, 0.25, 0.1741], ["Ga", 0.2413, 0.0, 0.1741], ["Ga", 0.0087, 0.75, 0.1741], ["Ga", 0.2413, 0.5, 0.1741], ["Ga", 0.5087, 0.25, 0.1741], ["Ga", 0.7413, 0.0, 0.1741], ["Ga", 0.5087, 0.75, 0.1741], ["Ga", 0.7413, 0.5, 0.1741], ["As", 0.125, 0.125, 0.1305], ["Sb", 0.375, 0.375, 0.1305], ["As", 0.125, 0.625, 0.1305], ["Sb", 0.375, 0.875, 0.1305], ["As", 0.625, 0.125, 0.1305], ["Sb", 0.875, 0.375, 0.1305], ["As", 0.625, 0.625, 0.1305], ["Sb", 0.875, 0.875, 0.1305], ["Ga", 0.0071, 0.0028, 0.0882], ["Ga", 0.2499, 0.2409, 0.0887], ["Ga", 0.0049, 0.5109, 0.0862], ["Ga", 0.2383, 0.7517, 0.0854], ["Ga", 0.5127, 0.0006, 0.0858], ["Ga", 0.7384, 0.2468, 0.0886], ["Ga", 0.5101, 0.5029, 0.0878], ["Ga", 0.7516, 0.739, 0.0843], ["As", 0.1373, 0.3813, 0.0522], ["Sb", 0.3771, 0.1192, 0.0418], ["As", 0.1143, 0.8783, 0.0427], ["Sb", 0.391, 0.6378, 0.043], ["As", 0.6168, 0.3633, 0.0471], ["Sb", 0.882, 0.1368, 0.0459], ["As", 0.6418, 0.8776, 0.0417], ["Sb", 0.8738, 0.6125, 0.0316], ["Ga", 0.0408, 0.2545, 0.0088], ["Ga", 0.2183, 0.0164, 0.0012], ["Ga", 0.9613, 0.8062, 0.9968], ["Ga", 0.2757, 0.4737, 0.011], ["Ga", 0.4894, 0.2644, 0.9982], ["Ga", 0.7831, 0.9862, 0.0014], ["Ga", 0.5506, 0.7382, 0.9986], ["Ga", 0.733, 0.4418, 0.9955], ["O", 0.7258, 0.9498, 0.6462], ["N", 0.5672, 0.3988, 0.716], ["Si", 0.9432, 0.1469, 0.7921], ["O", 0.7237, 0.0492, 0.7246], ["Si", 0.0617, 0.1751, 0.5074], ["Si", 0.0876, 0.3727, 0.8071], ["Si", 0.7167, 0.5653, 0.6089], ["N", 0.3343, 0.1187, 0.5151], ["Si", 0.5488, 0.7458, 0.8205], ["O", 0.9768, 0.6907, 0.5717], ["O", 0.4549, 0.7524, 0.6388], ["Si", 0.7913, 0.5705, 0.4684], ["O", 0.7823, 0.4421, 0.6113], ["Si", 0.4432, 0.0184, 0.5883], ["O", 0.274, 0.0062, 0.892], ["N", 0.7658, 0.2756, 0.7295], ["Si", 0.4946, 0.6254, 0.6478], ["Si", 0.1465, 0.8718, 0.8203], ["Si", 0.3115, 0.4476, 0.7826], ["Si", 0.0929, 0.1788, 0.9425], ["O", 0.1331, 0.5748, 0.4685], ["O", 0.2701, 0.1753, 0.8399], ["O", 0.7706, 0.3451, 0.5407], ["O", 0.2274, 0.4505, 0.6839], ["Si", 0.2002, 0.5519, 0.7146], ["Si", 0.0237, 0.9731, 0.569], ["Si", 0.9015, 0.3447, 0.9295], ["N", 0.8644, 0.1335, 0.6686], ["O", 0.3711, 0.5703, 0.6538], ["O", 0.5713, 0.6295, 0.6874], ["N", 0.7742, 0.3301, 0.9558], ["Si", 0.6164, 0.1917, 0.6141], ["Si", 0.526, 0.8247, 0.9093], ["Si", 0.8919, 0.0162, 0.9311], ["N", 0.3823, 0.7956, 0.9039], ["N", 0.1053, 0.0822, 0.6732], ["Si", 0.7355, 0.3336, 0.5864], ["Si", 0.801, 0.5422, 0.8906], ["O", 0.7426, 0.7346, 0.7169], ["N", 0.8525, 0.6208, 0.7772], ["Si", 0.2436, 0.1244, 0.5564], ["Si", 0.8173, 0.1728, 0.8669], ["O", 0.6991, 0.1927, 0.8922], ["N", 0.9394, 0.097, 0.7442], ["N", 0.4908, 0.9645, 0.6301], ["N", 0.9147, 0.9375, 0.6929], ["N", 0.2744, 0.8797, 0.6583], ["O", 0.185, 0.691, 0.6144], ["O", 0.8257, 0.8781, 0.764], ["O", 0.9674, 0.2752, 0.5155], ["O", 0.1712, 0.6635, 0.5403], ["Si", 0.5859, 0.5872, 0.9385], ["Si", 0.8422, 0.9862, 0.7358], ["O", 0.1811, 0.4535, 0.6101], ["N", 0.5792, 0.7324, 0.9442], ["O", 0.2973, 0.4132, 0.8997], ["N", 0.4069, 0.1864, 0.9069], ["Si", 0.9115, 0.9362, 0.846], ["N", 0.6704, 0.6528, 0.8223], ["O", 0.325, 0.4893, 0.8268], ["O", 0.2472, 0.8234, 0.8458], ["O", 0.4193, 0.3733, 0.7755], ["Si", 0.3657, 0.1076, 0.7407], ["Si", 0.1898, 0.7603, 0.6555], ["O", 0.3173, 0.0503, 0.701], ["Si", 0.2424, 0.4864, 0.8643], ["Si", 0.2869, 0.1445, 0.8865], ["N", 0.6515, 0.5948, 0.4594], ["O", 0.8977, 0.4798, 0.9167], ["O", 0.9099, 0.8979, 0.4564], ["N", 0.4125, 0.3836, 0.4737], ["O", 0.1607, 0.0029, 0.8071], ["O", 0.056, 0.8011, 0.6573], ["O", 0.941, 0.4872, 0.5429], ["O", 0.8147, 0.6789, 0.8875], ["O", 0.4826, 0.4718, 0.5449], ["O", 0.9956, 0.0802, 0.4789], ["O", 0.7325, 0.4267, 0.7789], ["O", 0.4451, 0.2085, 0.7262], ["O", 0.2174, 0.2504, 0.573], ["Si", 0.8849, 0.3833, 0.5184], ["O", 0.1625, 0.2361, 0.4844], ["O", 0.0172, 0.0663, 0.932], ["Si", 0.7304, 0.2746, 0.7808], ["Si", 0.5095, 0.3107, 0.748], ["Si", 0.3521, 0.4616, 0.9398], ["N", 0.3748, 0.3921, 0.6095], ["N", 0.0124, 0.2954, 0.955], ["Si", 0.8554, 0.9984, 0.6464], ["Si", 0.4976, 0.1064, 0.9281], ["N", 0.2076, 0.6919, 0.7011], ["O", 0.6742, 0.528, 0.9083], ["Si", 0.9846, 0.0955, 0.6953], ["O", 0.3503, 0.8297, 0.7416], ["Si", 0.5029, 0.4349, 0.5911], ["O", 0.9349, 0.9328, 0.5352], ["Si", 0.597, 0.9929, 0.6637], ["Si", 0.8382, 0.7457, 0.7505], ["N", 0.6027, 0.806, 0.8673], ["Si", 0.981, 0.5787, 0.7581], ["N", 0.5529, 0.819, 0.7801], ["Si", 0.3252, 0.7263, 0.8649], ["O", 0.8549, 0.6502, 0.5014], ["Si", 0.7069, 0.6316, 0.6891], ["N", 0.5801, 0.1792, 0.961], ["Si", 0.4265, 0.0084, 0.5074], ["O", 0.4395, 0.0165, 0.7647], ["Si", 0.1096, 0.7287, 0.5755], ["O", 0.3114, 0.0621, 0.5922], ["O", 0.7567, 0.646, 0.645], ["O", 0.7894, 0.0952, 0.9528], ["O", 0.7657, 0.6199, 0.5686], ["Si", 0.3808, 0.47, 0.5123], ["Si", 0.1882, 0.1383, 0.8046], ["O", 0.6579, 0.8683, 0.4796], ["O", 0.197, 0.3735, 0.7787], ["O", 0.1096, 0.8672, 0.5763], ["Si", 0.223, 0.7925, 0.7391], ["Si", 0.2071, 0.9921, 0.6831], ["O", 0.2537, 0.5323, 0.9622], ["Si", 0.7584, 0.5477, 0.8065], ["O", 0.5554, 0.0557, 0.5047], ["N", 0.9729, 0.7265, 0.7329], ["O", 0.7801, 0.0471, 0.4982], ["O", 0.4334, 0.9372, 0.5489], ["Si", 0.6603, 0.0063, 0.4794], ["O", 0.8073, 0.4879, 0.8463], ["Si", 0.2567, 0.3773, 0.5793], ["Si", 0.7005, 0.4085, 0.7245], ["Si", 0.4239, 0.8716, 0.6599], ["N", 0.8176, 0.2061, 0.814], ["O", 0.935, 0.022, 0.8106], ["O", 0.3853, 0.374, 0.9774], ["Si", 0.3421, 0.9246, 0.9223], ["Si", 0.7416, 0.1645, 0.6955], ["O", 0.4643, 0.5321, 0.9278], ["O", 0.5362, 0.1203, 0.5843], ["O", 0.427, 0.691, 0.835], ["N", 0.1013, 0.0854, 0.5479], ["Si", 0.0129, 0.8297, 0.701], ["N", 0.5701, 0.5526, 0.6124], ["O", 0.2556, 0.154, 0.7639], ["N", 0.8604, 0.0312, 0.8808], ["O", 0.2678, 0.4265, 0.5353], ["N", 0.0607, 0.2237, 0.8049], ["O", 0.8375, 0.4396, 0.4765], ["O", 0.0307, 0.8644, 0.8468], ["O", 0.5967, 0.2518, 0.7824], ["O", 0.0671, 0.5275, 0.7258], ["O", 0.1752, 0.2015, 0.9061], ["Si", 0.7315, 0.7477, 0.8568], ["N", 0.8778, 0.9041, 0.9642], ["Si", 0.8883, 0.615, 0.5469], ["O", 0.2791, 0.9221, 0.9641], ["O", 0.8162, 0.8419, 0.839], ["O", 0.137, 0.8972, 0.7188], ["Si", 0.4786, 0.8902, 0.7483], ["O", 0.7531, 0.2023, 0.6006], ["O", 0.4088, 0.9361, 0.4643], ["Si", 0.2162, 0.6518, 0.4956], ["N", 0.6253, 0.1419, 0.6632], ["O", 0.7668, 0.5151, 0.7058], ["O", 0.2254, 0.7801, 0.4803], ["N", 0.4906, 0.9632, 0.9274], ["Si", 0.7075, 0.2096, 0.9413], ["O", 0.8979, 0.267, 0.8884], ["O", 0.9386, 0.9867, 0.6085], ["N", 0.5199, 0.9092, 0.6982], ["O", 0.2412, 0.6203, 0.8764], ["O", 0.6258, 0.5546, 0.9832], ["Si", 0.8997, 0.9829, 0.4933], ["O", 0.156, 0.7858, 0.7811], ["N", 0.6393, 0.0709, 0.4351], ["O", 0.2875, 0.5505, 0.7517], ["O", 0.3447, 0.5968, 0.4973], ["N", 0.5949, 0.3281, 0.5975], ["O", 0.1249, 0.4234, 0.8503], ["Si", 0.2892, 0.4675, 0.6414], ["O", 0.9983, 0.4695, 0.7902], ["N", 0.1492, 0.1507, 0.9875]]}, "structure_after_r2scan": {"lattice_angstrom": [[11.814, 0.0, 0.0], [0.0, 11.814, 0.0], [0.0, 0.0, 33.936]], "sites_fractional": [["Ga", 0.9932, 0.9757, 0.4236], ["Ga", 0.3114, 0.2402, 0.4774], ["Ga", 0.0642, 0.5092, 0.4251], ["Ga", 0.3041, 0.8197, 0.4394], ["Ga", 0.499, 0.0011, 0.4161], ["Ga", 0.702, 0.2013, 0.42], ["Ga", 0.509, 0.4758, 0.4414], ["Ga", 0.6425, 0.7493, 0.446], ["As", 0.1568, 0.3602, 0.3912], ["Sb", 0.3528, 0.1496, 0.3981], ["As", 0.1469, 0.8797, 0.3912], ["Sb", 0.3822, 0.63, 0.3999], ["As", 0.6186, 0.3694, 0.3906], ["Sb", 0.886, 0.133, 0.3869], ["As", 0.6154, 0.8557, 0.3838], ["Sb", 0.8834, 0.6194, 0.4006], ["Ga", 0.0232, 0.2647, 0.3467], ["Ga", 0.2464, 0.0136, 0.3481], ["Ga", 0.0146, 0.7515, 0.3505], ["Ga", 0.2445, 0.5066, 0.3498], ["Ga", 0.4993, 0.245, 0.3487], ["Ga", 0.7428, 0.9996, 0.348], ["Ga", 0.4974, 0.7331, 0.3453], ["Ga", 0.7479, 0.5013, 0.3511], ["As", 0.125, 0.125, 0.3046], ["Sb", 0.375, 0.375, 0.3046], ["As", 0.125, 0.625, 0.3046], ["Sb", 0.375, 0.875, 0.3046], ["As", 0.625, 0.125, 0.3046], ["Sb", 0.875, 0.375, 0.3046], ["As", 0.625, 0.625, 0.3046], ["Sb", 0.875, 0.875, 0.3046], ["Ga", 0.0087, 0.0, 0.2611], ["Ga", 0.2413, 0.25, 0.2611], ["Ga", 0.0087, 0.5, 0.2611], ["Ga", 0.2413, 0.75, 0.2611], ["Ga", 0.5087, 0.0, 0.2611], ["Ga", 0.7413, 0.25, 0.2611], ["Ga", 0.5087, 0.5, 0.2611], ["Ga", 0.7413, 0.75, 0.2611], ["As", 0.125, 0.375, 0.2176], ["Sb", 0.375, 0.125, 0.2176], ["As", 0.125, 0.875, 0.2176], ["Sb", 0.375, 0.625, 0.2176], ["As", 0.625, 0.375, 0.2176], ["Sb", 0.875, 0.125, 0.2176], ["As", 0.625, 0.875, 0.2176], ["Sb", 0.875, 0.625, 0.2176], ["Ga", 0.0087, 0.25, 0.1741], ["Ga", 0.2413, 0.0, 0.1741], ["Ga", 0.0087, 0.75, 0.1741], ["Ga", 0.2413, 0.5, 0.1741], ["Ga", 0.5087, 0.25, 0.1741], ["Ga", 0.7413, 0.0, 0.1741], ["Ga", 0.5087, 0.75, 0.1741], ["Ga", 0.7413, 0.5, 0.1741], ["As", 0.125, 0.125, 0.1305], ["Sb", 0.375, 0.375, 0.1305], ["As", 0.125, 0.625, 0.1305], ["Sb", 0.375, 0.875, 0.1305], ["As", 0.625, 0.125, 0.1305], ["Sb", 0.875, 0.375, 0.1305], ["As", 0.625, 0.625, 0.1305], ["Sb", 0.875, 0.875, 0.1305], ["Ga", 0.0047, 0.0041, 0.0878], ["Ga", 0.2491, 0.2406, 0.0888], ["Ga", 0.0033, 0.5118, 0.086], ["Ga", 0.2362, 0.753, 0.0853], ["Ga", 0.5105, 0.0018, 0.086], ["Ga", 0.7381, 0.2464, 0.0884], ["Ga", 0.5092, 0.5039, 0.0874], ["Ga", 0.7501, 0.7388, 0.0837], ["As", 0.1338, 0.3798, 0.0526], ["Sb", 0.3718, 0.1159, 0.0414], ["As", 0.11, 0.8781, 0.0422], ["Sb", 0.3867, 0.6365, 0.0426], ["As", 0.6104, 0.359, 0.0473], ["Sb", 0.8797, 0.1367, 0.0444], ["As", 0.6351, 0.8763, 0.0416], ["Sb", 0.8691, 0.6081, 0.0307], ["Ga", 0.0389, 0.2557, 0.0081], ["Ga", 0.2117, 0.0163, 0.9998], ["Ga", 0.9543, 0.8025, 0.9973], ["Ga", 0.2702, 0.4733, 0.0115], ["Ga", 0.4804, 0.2622, 0.9977], ["Ga", 0.7764, 0.9834, 0.0021], ["Ga", 0.5418, 0.7384, 0.9981], ["Ga", 0.7239, 0.4375, 0.995], ["O", 0.7135, 0.9412, 0.646], ["N", 0.5582, 0.3892, 0.7146], ["Si", 0.9314, 0.1395, 0.7918], ["O", 0.7129, 0.0413, 0.7253], ["Si", 0.0511, 0.169, 0.5072], ["Si", 0.075, 0.3644, 0.8066], ["Si", 0.706, 0.5573, 0.6095], ["N", 0.3248, 0.1157, 0.5153], ["Si", 0.5366, 0.7388, 0.8202], ["O", 0.9649, 0.6828, 0.5725], ["O", 0.444, 0.7444, 0.6388], ["Si", 0.7814, 0.5653, 0.4687], ["O", 0.7719, 0.4343, 0.6122], ["Si", 0.4335, 0.0116, 0.5877], ["O", 0.261, 0.9984, 0.8909], ["N", 0.7553, 0.2679, 0.7297], ["Si", 0.4836, 0.6176, 0.6479], ["Si", 0.135, 0.8646, 0.8196], ["Si", 0.2997, 0.4396, 0.7823], ["Si", 0.0825, 0.1767, 0.9419], ["O", 0.134, 0.5738, 0.4663], ["O", 0.262, 0.1672, 0.8389], ["O", 0.7595, 0.339, 0.5412], ["O", 0.2192, 0.4417, 0.6845], ["Si", 0.1898, 0.544, 0.7148], ["Si", 0.0114, 0.9665, 0.569], ["Si", 0.8904, 0.34, 0.9294], ["N", 0.8525, 0.1242, 0.6689], ["O", 0.3603, 0.5622, 0.6536], ["O", 0.5596, 0.6209, 0.6877], ["N", 0.7637, 0.3237, 0.9557], ["Si", 0.6062, 0.1844, 0.6146], ["Si", 0.5145, 0.8194, 0.9088], ["Si", 0.8811, 0.0105, 0.9319], ["N", 0.3713, 0.7897, 0.9032], ["N", 0.0934, 0.0734, 0.6726], ["Si", 0.7256, 0.326, 0.587], ["Si", 0.787, 0.5356, 0.8903], ["O", 0.7297, 0.7267, 0.7175], ["N", 0.8427, 0.6147, 0.7781], ["Si", 0.2328, 0.1173, 0.5563], ["Si", 0.8071, 0.1666, 0.8671], ["O", 0.6887, 0.1852, 0.8922], ["N", 0.9291, 0.0885, 0.7441], ["N", 0.4792, 0.9562, 0.6296], ["N", 0.9027, 0.9286, 0.6925], ["N", 0.2626, 0.8715, 0.6578], ["O", 0.1744, 0.6834, 0.6136], ["O", 0.8165, 0.8697, 0.7641], ["O", 0.9544, 0.2679, 0.5142], ["O", 0.1559, 0.6587, 0.539], ["Si", 0.574, 0.5828, 0.9387], ["Si", 0.8316, 0.9776, 0.7358], ["O", 0.1721, 0.445, 0.6104], ["N", 0.5696, 0.7286, 0.944], ["O", 0.2852, 0.4071, 0.9001], ["N", 0.3883, 0.1797, 0.9089], ["Si", 0.9005, 0.93, 0.8463], ["N", 0.6584, 0.6466, 0.8222], ["O", 0.3167, 0.4761, 0.8271], ["O", 0.2355, 0.8148, 0.8449], ["O", 0.4073, 0.3676, 0.7729], ["Si", 0.3534, 0.1001, 0.7402], ["Si", 0.1785, 0.7519, 0.655], ["O", 0.3046, 0.0418, 0.7008], ["Si", 0.2317, 0.4783, 0.8639], ["Si", 0.2723, 0.1368, 0.8858], ["N", 0.6424, 0.5903, 0.4587], ["O", 0.8842, 0.4747, 0.9165], ["O", 0.8985, 0.8933, 0.4558], ["N", 0.4028, 0.3819, 0.4732], ["O", 0.1496, 0.9956, 0.8063], ["O", 0.0445, 0.7921, 0.6565], ["O", 0.9305, 0.4796, 0.5426], ["O", 0.8014, 0.6722, 0.8874], ["O", 0.4746, 0.4621, 0.5455], ["O", 0.9869, 0.0733, 0.4786], ["O", 0.7194, 0.4207, 0.7785], ["O", 0.4338, 0.1995, 0.7253], ["O", 0.2058, 0.242, 0.5739], ["Si", 0.8729, 0.3765, 0.5182], ["O", 0.152, 0.2302, 0.4841], ["O", 0.0043, 0.0633, 0.9357], ["Si", 0.7181, 0.2671, 0.7807], ["Si", 0.4983, 0.3027, 0.7465], ["Si", 0.3399, 0.4579, 0.9398], ["N", 0.3653, 0.3827, 0.61], ["N", 0.004, 0.2946, 0.9545], ["Si", 0.843, 0.9902, 0.6465], ["Si", 0.4835, 0.1013, 0.9284], ["N", 0.1959, 0.6836, 0.7006], ["O", 0.6605, 0.5216, 0.9082], ["Si", 0.9737, 0.0875, 0.6951], ["O", 0.337, 0.8224, 0.7412], ["Si", 0.4931, 0.4264, 0.5918], ["O", 0.9239, 0.926, 0.5349], ["Si", 0.5848, 0.9847, 0.6635], ["Si", 0.8274, 0.7373, 0.7505], ["N", 0.5902, 0.7993, 0.8668], ["Si", 0.9682, 0.5687, 0.7573], ["N", 0.5399, 0.8112, 0.7797], ["Si", 0.3142, 0.7191, 0.8644], ["O", 0.8451, 0.6441, 0.5018], ["Si", 0.6953, 0.6242, 0.6894], ["N", 0.5681, 0.1751, 0.9604], ["Si", 0.419, 0.0076, 0.5068], ["O", 0.4259, 0.0086, 0.7646], ["Si", 0.0976, 0.722, 0.5753], ["O", 0.3006, 0.0523, 0.5914], ["O", 0.7452, 0.6396, 0.6452], ["O", 0.7766, 0.0884, 0.9531], ["O", 0.7546, 0.6102, 0.5688], ["Si", 0.3728, 0.464, 0.513], ["Si", 0.1772, 0.1311, 0.8041], ["O", 0.6456, 0.867, 0.4798], ["O", 0.1852, 0.366, 0.7785], ["O", 0.0974, 0.8604, 0.576], ["Si", 0.2101, 0.7839, 0.7386], ["Si", 0.1949, 0.9836, 0.6826], ["O", 0.2414, 0.5276, 0.9624], ["Si", 0.7464, 0.5414, 0.8064], ["O", 0.5465, 0.0579, 0.5033], ["N", 0.9595, 0.7156, 0.7313], ["O", 0.772, 0.0441, 0.4985], ["O", 0.4276, 0.9335, 0.5475], ["Si", 0.6525, 0.0051, 0.4792], ["O", 0.7936, 0.4807, 0.8463], ["Si", 0.2476, 0.3682, 0.5798], ["Si", 0.6905, 0.401, 0.7243], ["Si", 0.412, 0.8639, 0.6595], ["N", 0.8062, 0.2, 0.814], ["O", 0.9204, 0.015, 0.8106], ["O", 0.3772, 0.3731, 0.9779], ["Si", 0.3305, 0.9187, 0.9214], ["Si", 0.7306, 0.1559, 0.6959], ["O", 0.4509, 0.5309, 0.928], ["O", 0.5261, 0.1137, 0.5847], ["O", 0.4161, 0.6822, 0.8348], ["N", 0.0899, 0.079, 0.5477], ["Si", 1.0, 0.8196, 0.7001], ["N", 0.5596, 0.5446, 0.6129], ["O", 0.2436, 0.1475, 0.7632], ["N", 0.8529, 0.0259, 0.8815], ["O", 0.2607, 0.4156, 0.5356], ["N", 0.0498, 0.215, 0.805], ["O", 0.825, 0.4334, 0.4764], ["O", 0.0197, 0.8583, 0.8464], ["O", 0.5843, 0.2446, 0.7818], ["O", 0.0583, 0.5185, 0.7262], ["O", 0.1561, 0.1919, 0.9028], ["Si", 0.7191, 0.7414, 0.8566], ["N", 0.8683, 0.8987, 0.965], ["Si", 0.8774, 0.6071, 0.5474], ["O", 0.269, 0.9175, 0.9634], ["O", 0.8043, 0.8365, 0.8399], ["O", 0.1243, 0.8879, 0.7179], ["Si", 0.4654, 0.8827, 0.7481], ["O", 0.7433, 0.1948, 0.601], ["O", 0.4018, 0.9355, 0.4637], ["Si", 0.2113, 0.6492, 0.4958], ["N", 0.6145, 0.1333, 0.6634], ["O", 0.7565, 0.5081, 0.7059], ["O", 0.2237, 0.7781, 0.4814], ["N", 0.4788, 0.9579, 0.9263], ["Si", 0.6965, 0.2035, 0.9413], ["O", 0.8871, 0.2611, 0.8887], ["O", 0.9258, 0.9785, 0.6083], ["N", 0.5067, 0.9021, 0.6979], ["O", 0.2305, 0.6125, 0.8753], ["O", 0.6155, 0.5492, 0.983], ["Si", 0.8901, 0.9775, 0.4931], ["O", 0.1419, 0.7785, 0.7805], ["N", 0.6365, 0.0673, 0.4343], ["O", 0.2743, 0.5455, 0.7527], ["O", 0.3383, 0.5929, 0.5002], ["N", 0.5855, 0.3204, 0.5982], ["O", 0.1133, 0.4186, 0.8493], ["Si", 0.2798, 0.4577, 0.6419], ["O", 0.9823, 0.4561, 0.7889], ["N", 0.1482, 0.1538, 0.9859]]}, "definitions": "The barrier for holes is the channel's valence edge less the insulator's, and that for electrons is the insulator's conduction edge less the channel's. By our own rule, the glass's valence edge passes over one filled level for every 20 anions, which in oxides usually puts it 0.2 to 0.7 eV under the highest, and with nitrogen can put it further. Its conduction edge passes over up to as many empty levels that are spread over fewer than ten atoms.", "run_times": ["r²SCAN and HSE06 on the channel's crystal in our DFT code (8 atoms): 91 s on 16 vCPUs (AMD EPYC).", "melt, quench and vibrations of the glass with PET-MAD, 6 runs (118 atoms): 2,823 to 2,901 s each on 4 vCPUs (AMD EPYC).", "r²SCAN relaxation of the glass in our DFT code, 6 runs (118 atoms): 81 to 374 s each on 16 vCPUs (AMD EPYC, Intel Xeon).", "levels of the glass in our DFT code, once with HSE06 and twice with dielectric-dependent PBE0, 6 runs (118 atoms): 159 to 203 s each on 16 vCPUs (AMD EPYC).", "melt and quench of the insulator on the channel with PET-MAD, 10 runs (268 atoms): 738 to 1,572 s each on 16 vCPUs (AMD EPYC, Intel Xeon).", "r²SCAN relaxation of the stack in our DFT code, 10 runs (268 atoms): 300 to 610 s each on 16 vCPUs (AMD EPYC, Intel Xeon)."]}